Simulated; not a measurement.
{"material": "amorphous Si₂N₂O", "defect": "V in place of Si", "method": "These results are calculated by density functional theory, in the hybrid HSE06 unless a key names another functional. The film is modelled by 6 periodic cells, with no surface, which were chosen from 32 for a low energy, a wide gap and few dangling bonds. First the learned potential PET-MAD-S 1.6 quenched 1 from the melt at about 60 K/ps, with springs to keep hot anions from pairing; learned NEP potentials quenched 5 from the melt at about 4 K/ps and a chosen density, with springs against gas molecules, and the learned PET-MAD-S 1.6 annealed those. r²SCAN then aged each by keeping whichever of over 100 local disturbances lowered it, and r²SCAN+rVV10 relaxed it to zero stress. Plain r²SCAN then relaxed its atoms once more. Each site is a random Si atom of a cell. The film only relaxes about the defect, and isn't melted or annealed with it, so an impurity that was there during growth may be bonded otherwise. Our plane-wave PAW DFT code relaxed each charge at fixed volume and spin, first in r²SCAN (500 eV) from distorted starts and from the neighbouring charges' structures, and then in HSE06 (450 eV) from the best of those, at the k-point (¼, ¼, ¼), with Γ too for the band edges. Spin–orbit coupling and zero-point motion are left out. Charged cells have Kumagai and Oba's correction, and vertical levels that of Gake et al., both in our own code, with the film's dielectric constants from perturbation theory in r²SCAN, at Γ in one to three of its cells.", "known_error": "In our tests, mostly on vacancies, H and main-group guests in oxides and nitrides, a site's thermodynamic level in HSE06 moved by 0.05 eV in VASP at the same structures (root mean square), by 0.2 in a cell four times as large, and by 0.2 with 60% more starts, which moved a mean of six sites by 0.1. Most hardly moved, and a few by 1 eV or more. Those starts moved HSE06's vertical levels by 0.4 eV, and formation energies in both HSE06 and r²SCAN by 0.2, apart from two sites in Si₃N₄. Where we compared them, HSE06's gaps of such cells lay from about 1.5 eV under measured ones (SiO₂ and AlN) to about 1 over (Nb₂O₅), so whether a level near an edge is in a real film's gap isn't settled.", "check_against_measurements": "We found no measured level of an identified defect in an amorphous nitride. In HSE06, eleven vertical levels in amorphous oxides were 0.9 eV from measured absorption, photoemission and detrapping energies (root mean square), which misses our bar of 0.6, though an absorption also has the attraction that these leave out. The error in a change was 1.2 eV, against 2.1 for predicting none. HSE06's thermodynamic levels in two silicate glasses failed against redox potentials in melts: under 80% of pairs were in order, and changes were worse than predicting none. A melt compensates each charge and these cells don't, and the errors follow the defect's charge, by about 1 eV for each unit.", "definitions": "A level is the Fermi level at which two relaxed charges are equal in energy, whatever barrier lies between them. A vertical level keeps the atoms of its first charge, and has no attraction between electron and hole. Each method's edges are its own highest filled and lowest empty levels of the same cell with nothing added. They can be tail states, and they and the film's own traps can lie on the miscoordinated atoms that a fast quench leaves. U is the level at which a charge gains an electron less that at which it loses one. It is given only at sites where every carrier is on or beside the defect, and the spin on the V changes in both steps with no bond between anions made or broken, so its mean needn't be the difference of the mean levels. A carrier counts as spread if under about half of it lies in a sphere of 15 atoms' volume. So small a cell can't hold a shallow, hydrogen-like state. A state with no unpaired electron is spin-restricted. Each method has its own state of each charge, which is the lowest that it found, except that one with a spread carrier has to be 0.7 eV lower to count, and one with a carrier trapped elsewhere 0.5 eV. Charges that weren't tried can be lower, as the film itself can trap further carriers. A bond is any contact within 0.45 Å of the covalent radii's sum that no third atom bridges at over 80°. Formation energies have the Fermi level at the method's own valence edge, and exchange atoms with bcc V and Si. They leave out what the glass itself gained, where undoing the defect shows a gain. If the V held all the change, its formal valence would be the charge plus 4. An atom's spin or share is that in its Voronoi cell.", "charges_tried": ["+1", "0", "−1", "−2"], "site": "4 of 6", "place_angstrom": [4.96, 1.43, 6.0], "bonds_of_the_Si_that_was_there_in_r2scan": "N at 1.74, N at 1.75, N at 1.78, N at 1.79 Å", "the_host_cells_atoms_by_number_of_bonds_in_r2scan": {"N": {"2": 1, "3": 42, "4": 1}, "O": {"2": 21, "3": 1}, "Si": {"4": 43, "5": 1}}, "structure_before_relaxing_made_from_the_r2scan_host": {"lattice_angstrom": [[10.914, -0.054, 0.13], [-0.053, 10.966, 0.241], [0.13, 0.241, 10.804]], "positions_angstrom": {"N1": [7.07, 7.89, 7.65], "N2": [8.35, 8.56, 3.06], "N3": [9.15, 5.31, 3.82], "N4": [4.66, 2.95, 1.29], "N5": [0.16, 7.31, 9.92], "N6": [0.18, 7.77, 3.77], "N7": [9.4, 1.36, 2.13], "N8": [4.72, 7.59, 9.45], "N9": [7.15, 4.11, 5.3], "N10": [1.96, 6.48, 0.44], "N11": [10.13, 6.5, 1.86], "N12": [2.48, 6.41, 8.42], "N13": [0.32, 10.53, 9.38], "N14": [7.04, 9.57, 5.29], "N15": [10.69, 0.41, 7.08], "N16": [4.58, 2.88, 9.33], "N17": [0.65, 8.8, 1.21], "N18": [1.11, 5.06, 3.79], "N19": [4.57, 0.67, 7.57], "N20": [6.7, 1.43, 5.86], "N21": [6.26, 9.37, 9.93], "N22": [10.74, 10.15, 3.73], "N23": [9.74, 8.45, 8.15], "N24": [2.72, 9.41, 2.91], "N25": [6.81, 4.29, 10.28], "N26": [9.08, 0.67, 4.9], "N27": [0.22, 2.04, 4.36], "N28": [8.83, 8.58, 10.92], "N29": [4.14, 2.86, 6.56], "N30": [2.09, 1.67, 8.58], "N31": [4.63, 4.91, 4.65], "N32": [6.81, 4.12, 2.55], "N33": [9.22, 5.74, 6.67], "N34": [9.28, 2.9, 6.58], "N35": [4.42, 7.42, 1.33], "N36": [1.86, 0.17, 0.3], "N37": [9.03, 4.03, 0.93], "N38": [4.16, 11.0, 5.42], "N39": [3.83, 0.69, 2.48], "N40": [4.1, 5.25, 10.42], "N41": [7.07, 0.14, 3.15], "N42": [5.15, 9.08, 3.41], "N43": [2.75, 3.19, 3.56], "N44": [4.99, 5.14, 7.8], "O45": [4.12, 9.87, 0.55], "O46": [9.26, 8.27, 5.68], "O47": [2.71, 5.19, 6.16], "O48": [7.08, 1.91, 0.96], "O49": [8.5, 10.62, 9.13], "O50": [2.2, 10.32, 7.25], "O51": [0.53, 4.55, 7.42], "O52": [0.39, 3.21, 2.02], "O53": [0.66, 7.03, 6.59], "O54": [3.16, 6.91, 3.8], "O55": [2.4, 3.08, 10.89], "O56": [7.64, 10.5, 0.95], "O57": [7.62, 6.35, 1.67], "O58": [9.33, 3.99, 8.99], "O59": [6.92, 3.19, 7.84], "O60": [5.27, 2.46, 3.88], "O61": [7.24, 6.82, 5.12], "O62": [8.61, 6.26, 9.69], "O63": [4.64, 9.01, 7.33], "O64": [10.91, 2.27, 10.65], "O65": [2.31, 8.95, 9.78], "O66": [3.49, 5.1, 2.18], "Si67": [10.14, 1.57, 5.9], "Si68": [4.92, 8.69, 10.79], "Si69": [10.18, 0.81, 3.57], "Si70": [3.12, 10.66, 1.51], "Si71": [9.83, 4.28, 7.47], "Si72": [10.1, 2.67, 1.21], "Si73": [4.06, 10.4, 3.85], "Si74": [8.49, 4.71, 10.17], "Si75": [4.24, 4.56, 6.29], "Si76": [7.34, 8.14, 6.09], "Si77": [5.95, 3.99, 4.05], "Si78": [0.45, 7.12, 0.78], "Si79": [3.76, 2.05, 8.1], "Si80": [3.02, 5.13, 3.75], "Si81": [7.46, 0.29, 4.84], "Si82": [9.49, 7.61, 9.65], "Si83": [1.08, 3.31, 3.5], "Si84": [1.27, 9.93, 10.63], "Si85": [6.85, 9.4, 3.58], "Si86": [3.91, 3.59, 10.72], "Si87": [3.82, 10.33, 7.02], "Si88": [7.53, 2.85, 6.39], "Si89": [4.01, 2.37, 2.79], "Si90": [1.83, 7.37, 9.63], "Si91": [4.12, 6.09, 8.93], "Si92": [8.19, 5.49, 5.26], "Si93": [9.91, 10.19, 8.44], "Si94": [7.82, 0.76, 1.75], "Si95": [9.74, 8.76, 4.12], "Si96": [0.96, 9.08, 2.88], "Si97": [5.79, 8.5, 8.45], "Si98": [8.3, 4.97, 2.28], "Si99": [8.69, 7.56, 1.66], "Si100": [5.88, 3.93, 8.82], "Si101": [3.5, 6.02, 0.91], "Si102": [1.57, 5.78, 7.13], "Si103": [6.31, 3.32, 1.07], "Si104": [1.55, 1.88, 10.25], "Si105": [3.93, 7.98, 2.88], "Si106": [10.0, 7.32, 6.88], "Si107": [7.79, 9.88, 10.4], "Si108": [1.26, 0.34, 7.84], "Si109": [10.73, 6.05, 3.49], "V110": [4.96, 1.43, 6.0]}}, "gap_in_hse06_ev": 4.78, "gap_in_r2scan_ev": 3.81, "levels": [{"charges": "+1/0", "above_valence_edge_in_hse06_ev": 0.39, "below_conduction_edge_in_hse06_ev": 4.38, "above_valence_edge_in_r2scan_ev": 0.19}, {"charges": "0/−1", "above_valence_edge_in_hse06_ev": 2.53, "below_conduction_edge_in_hse06_ev": 2.25, "above_valence_edge_in_r2scan_ev": 2.16}, {"charges": "−1/−2", "above_valence_edge_in_hse06_ev": 4.62, "below_conduction_edge_in_hse06_ev": 0.16, "above_valence_edge_in_r2scan_ev": 4.01}], "vertical_levels": [{"from_charge": "+1", "to_charge": "0", "above_valence_edge_in_hse06_ev": 1.08, "below_conduction_edge_in_hse06_ev": 3.69}, {"from_charge": "0", "to_charge": "−1", "above_valence_edge_in_hse06_ev": 3.4, "below_conduction_edge_in_hse06_ev": 1.37}, {"from_charge": "−1", "to_charge": "0", "above_valence_edge_in_hse06_ev": 1.67, "below_conduction_edge_in_hse06_ev": 3.11}, {"from_charge": "−1", "to_charge": "−2", "above_valence_edge_in_hse06_ev": 5.48, "below_conduction_edge_in_hse06_ev": -0.7, "notes_on_hse06": ["Here it lies within the conduction band."]}, {"from_charge": "−2", "to_charge": "−1", "above_valence_edge_in_hse06_ev": 3.66, "below_conduction_edge_in_hse06_ev": 1.12}], "u_by_charge_in_hse06_ev": {"0": 2.14, "−1": 2.09}, "states_in_hse06": [{"charge": "+1", "unpaired_electrons": 0, "lowest_of_the_charges_tried_at_fermi_levels": "below 0.39 eV", "formation_energy_in_r2scan_ev": 0.05, "correction_included_in_hse06_ev": 0.34, "bonds_of_the_added_V": "N at 1.81, N at 1.82, N at 1.83, N at 1.89, O at 2.17 Å", "other_minima": [{"uncorrected_energy_over_this_in_hse06_ev": 0.05, "unpaired_electrons": 2, "carriers": "some trapped elsewhere in the film"}], "unpaired_electrons_tried_in_either_method": [0, 2], "starts": {"HSE06": 2, "r²SCAN": 12}, "largest_force_ev_per_angstrom": 0.027, "relaxed_positions_of_atoms_that_moved_over_0.15_angstrom": {"V110": [4.92, 1.51, 5.87]}}, {"charge": "0", "unpaired_electrons": 1, "carriers": "on or beside the defect", "lowest_of_the_charges_tried_at_fermi_levels": "above 0.39 eV and below 2.53 eV", "formation_energy_in_r2scan_ev": 0.23, "bonds_of_the_added_V": "N at 1.87, N at 1.88, N at 1.89, N at 1.95, O at 2.19 Å", "atoms_with_most_spin": [{"atom": "V110", "spin": 1.0}], "unpaired_electrons_tried_in_either_method": [1], "starts": {"HSE06": 1, "r²SCAN": 6}, "largest_force_ev_per_angstrom": 0.008, "relaxed_positions_of_atoms_that_moved_over_0.15_angstrom": {"N29": [3.99, 2.96, 6.61], "N38": [4.01, 10.88, 5.38], "V110": [4.92, 1.51, 5.85]}}, {"charge": "−1", "unpaired_electrons": 2, "carriers": "on or beside the defect", "lowest_of_the_charges_tried_at_fermi_levels": "above 2.53 eV and below 4.62 eV", "formation_energy_in_r2scan_ev": 2.39, "correction_included_in_hse06_ev": 0.21, "bonds_of_the_added_V": "N at 1.93, N at 1.98, N at 1.99, N at 2.05, O at 2.18 Å", "atoms_with_most_spin": [{"atom": "V110", "spin": 1.85}], "unpaired_electrons_tried_in_either_method": [0, 2], "starts": {"HSE06": 1, "r²SCAN": 13}, "largest_force_ev_per_angstrom": 0.009, "relaxed_positions_of_atoms_that_moved_over_0.15_angstrom": {"N29": [3.92, 2.98, 6.63], "N38": [3.93, 10.82, 5.38], "O47": [2.72, 5.38, 6.1], "V110": [4.84, 1.53, 5.76]}}, {"charge": "−2", "unpaired_electrons": 3, "carriers": "on or beside the defect", "lowest_of_the_charges_tried_at_fermi_levels": "above 4.62 eV", "formation_energy_in_r2scan_ev": 6.4, "correction_included_in_hse06_ev": 0.97, "bonds_of_the_added_V": "N at 2.04, N at 2.09, N at 2.12, N at 2.15, O at 2.16 Å", "atoms_with_most_spin": [{"atom": "V110", "spin": 2.57}], "other_minima": [{"uncorrected_energy_over_this_in_hse06_ev": 0.1, "unpaired_electrons": 1, "carriers": "some trapped elsewhere in the film"}], "unpaired_electrons_tried_in_either_method": [1, 3], "starts": {"HSE06": 2, "r²SCAN": 16}, "largest_force_ev_per_angstrom": 0.024, "relaxed_positions_of_atoms_that_moved_over_0.15_angstrom": {"N20": [6.86, 1.4, 5.9], "N29": [3.67, 3.07, 6.68], "N38": [3.89, 10.74, 5.37], "O47": [2.74, 5.51, 6.06], "V110": [4.79, 1.66, 5.73]}}]}